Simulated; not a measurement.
{"formula": "LaHfTaO6", "space_group": "P-31c", "property": "electric field gradients and quadrupole couplings", "method": {"name": "r²SCAN", "program": "dft", "known_error": "In our tests on 74 crystals, 83 quadrupole couplings of various elements lay typically 10% from the measured ones, and within 25% four times in five, though small ones can be far off."}, "notes": ["The gradients are for atoms at rest. Vzz is the tensor's principal value of largest size. A coupling is the size of eQVzz/h, for the isotope's tabulated quadrupole moment Q (Stone, IAEA, INDC(NDS)-0833, 2021).", "Spin–orbit coupling is left out, which can move the gradients at and beside Hf and Ta. In our tests it moved some heavy elements' by next to nothing, and Bi's in Bi₂Se₃ by over half.", "The remaining notes are on the crystal's structure and ground state.", "In a wide-gap oxide of Ti, V, Nb, Ta, Mo or W, the gap in r²SCAN is typically 0 to 15% below the measured edge of absorption, by our tests."], "structure": {"cell": {"a": 5.393, "c": 10.236}, "sites": [["La", "2b", 0, 0, 0], ["Hf", "2c", "1/3", "2/3", 0.25], ["Ta", "2d", "2/3", "1/3", 0.25], ["O", "12i", 0.0122, 0.3745, 0.6424]], "relaxed_in": "r²SCAN", "starting_structure": "a calculated one from the Alexandria database"}, "values": {"sites": {"La": {"Vzz_1e21_V_per_m2": -2.03, "asymmetry": 0.0, "Vzz_axis": "along c", "isotope": "139La", "quadrupole_coupling_size_MHz": 10.1, "highest_NQR_line_MHz": 2.16}, "Hf": {"Vzz_1e21_V_per_m2": 10.8, "asymmetry": 0.0, "isotope": "177Hf", "quadrupole_coupling_size_MHz": 883, "highest_NQR_line_MHz": 189}, "Ta": {"Vzz_1e21_V_per_m2": 6.61, "asymmetry": 0.0, "isotope": "181Ta", "quadrupole_coupling_size_MHz": 506, "highest_NQR_line_MHz": 109}, "O": {"Vzz_1e21_V_per_m2": 0.86, "asymmetry": 0.46, "isotope": "17O", "quadrupole_coupling_size_MHz": 0.533, "highest_NQR_line_MHz": 0.154}}}, "ground_state": {"method": "r²SCAN", "program": "dft", "energy_above_hull_meV_per_atom": 49, "magnetic_order": "none"}, "run_times": {"this_property": ["r²SCAN single point with electric field gradients (18 atoms, 196 k-points): 17 s on 4 vCPUs (AMD EPYC)."]}}